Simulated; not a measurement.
{"formula": "Na4YNp3Se8", "space_group": "R-3m", "property": "relaxed structure and formation energy", "method": {"name": "r²SCAN+rVV10", "program": "dft", "known_error": "On compounds of Pa to Cm in our tests, with or without rVV10, it missed over 50 measured formation enthalpies by 0.07 to 0.08 eV per atom and 147 volumes by 2.2% on average."}, "notes": ["A learned potential took the relaxation's first steps, and DFT finished it. No distortion of lower symmetry was looked for, except any that an order of spins or orbitals brings, so the crystal may be unstable against one.", "The hull is built from a list of measured and predicted phases of these elements, in the same method. Most of those were relaxed by a learned potential and then loosely by DFT, which in a few left the potential's cell as it was.", "In our tests the cohesive energies of 22 transition metals missed by 0.4 eV per atom on average, and a compound carries its elements' errors in proportion.", "In our tests the cohesive energies of Th to Cm missed by up to 1 eV per atom.", "A label such as Na1 counts that element's sites, in the structure's order.", "The formation energy is relative to bcc Na, hcp Y (ferromagnetic in r²SCAN+rVV10, unlike the real metal; the moments lower that metal by about 40 meV per Y atom), α-Np and trigonal Se.", "Our list of phases has no other structure of this formula, so none was compared.", "A partly filled 5f shell has several states in r²SCAN, and a calculation can end in one that is up to 0.1 eV per atom above the lowest, with another gap and another ranking of the magnetic orders.", "The moments on neptunium are the spins alone, without the orbital moment, which opposes the spin and is usually as large or larger. The real moments on neptunium, and their order, may be quite different, or they may vanish.", "Neptunium has no stable isotope, so this crystal is radioactive.", "r²SCAN+rVV10 can choose the wrong magnetic order, or give one to a crystal that really has none."], "caution": "Some of these results are doubtful; see the notes after them.", "values": {"formation_energy_eV_per_atom": -1.798, "energy_above_hull_meV_per_atom": 1, "cohesive_energy_eV_per_atom": 4.63, "band_gap_eV": 0.69, "density_g_per_cm3": 6.02, "volume_Å3_per_atom": 26.28, "magnetic_order": "ferromagnetic", "kind_of_order_is_decided_in_this_method": false, "net_moment_μB_per_formula_unit": 12.0, "dimensions_of_bonding": 3, "is_polar": false, "nearest_neighbours_Å": {"Y–Se": 2.88, "Np–Se": 2.93, "Na–Se": 3.01}, "neighbours": {"Na1": "6 Se at 3.06 Å [NaSe₆ octahedron]", "Na2": "6 Se (4 at 3.01 and 2 at 3.02 Å) [NaSe₆ octahedron, angles 87 to 93°]", "Y": "6 Se at 2.88 Å [YSe₆ octahedron]", "Np": "6 Se (2 at 2.93 and 4 at 2.94 Å) [NpSe₆ octahedron, angles 86 to 94°]", "Se1": "3 Np at 2.93 Å and 3 Na at 3.02 Å", "Se2": "1 Y at 2.88 Å, 2 Np at 2.94 Å and 3 Na (2 at 3.01 and 1 at 3.06 Å)"}, "lowest_mixture_of_other_formulas": [{"formula": "NaNpSe2", "space_group": "R-3m", "share_of_atoms": 0.75, "formation_energy_eV_per_atom": -1.734, "structure_is_from": "OQMD"}, {"formula": "NaYSe2", "space_group": "R-3m", "share_of_atoms": 0.25, "formation_energy_eV_per_atom": -1.995, "structure_is_from": "the Materials Project"}], "energy_above_that_mixture_meV_per_atom": 1}, "structure": {"cell": {"a": 8.428, "c": 20.504}, "sites": [["Na", "3a", 0, 0, 0], ["Na", "9e", 0.5, 0, 0], ["Y", "3b", 0, 0, 0.5], ["Np", "9d", 0.5, 0, 0.5], ["Se", "6c", 0, 0, 0.246], ["Se", "18h", 0.1635, 0.8365, 0.5788]], "relaxed_in": "r²SCAN+rVV10", "before_relaxation": {"source": "a calculated one from the Alexandria database", "space_group": "R-3m", "cell": {"a": 8.376, "c": 20.928}, "sites": [["Na", "3a", 0, 0, 0], ["Na", "9e", 0.5, 0, 0], ["Y", "3b", 0, 0, 0.5], ["Np", "9d", 0.5, 0, 0.5], ["Se", "6c", 0, 0, 0.243], ["Se", "18h", 0.1655, 0.8345, 0.5772]]}}, "notes_on_the_results": {"notes": ["Through its 6 Se, Na1 shares edges with 6 Na and 6 Np, and corners with 6 Y. Through its 6 Se, Na2 shares edges with 6 Na, 2 Y and 4 Np, and corners with 6 Np. Through its 6 Se, Y shares edges with 6 Na and 6 Np, and corners with 6 Na. Through its 6 Se, Np shares edges with 6 Na, 2 Y and 4 Np, and corners with 6 Na.", "The magnetic order is undecided, since the lowest states are too close to rank with confidence.", "The gap depends on the order: in r²SCAN+rVV10 and on the same k-points, another state, with opposed spins and no net moment, has a gap that is 0.15 eV wider.", "Whether the band gap is direct is left open, since the calculated cell is nearly 4 copies of a smaller one, whose bands it folds together. r²SCAN puts the filled 5f levels of neptunium too high and the empty ones too low, so the real gap may be much wider than r²SCAN's.", "Its bands and formation energy have no values with spin–orbit coupling, since the further runs for that didn't find the crystal's gap again, even without the coupling. In r²SCAN+rVV10 their gaps are 0.33 eV with it and 0.77 eV without it, on their own k-mesh."]}, "run_times": {"relaxation_and_ground_state": ["The learned potential PET-OMat, first guess at the structure, which DFT may not use (16 atoms): 10 s on 4 vCPUs (Intel Xeon).", "r²SCAN+rVV10 single point, 3 runs (16 atoms, spin-polarised): from 88 s (3×3×3 k-mesh, light settings) to 8.0 min (3×3×3 k-mesh) on 4 vCPUs, summing to 12 min.", "r²SCAN+rVV10 single point, 9 runs (spin-polarised): from 27 s (32 atoms, 25 k-points, light settings) to 10 min (32 atoms, 49 k-points) on 16 vCPUs (Intel Xeon), summing to 29 min.", "r²SCAN+rVV10 relaxation, with its SCF unconverged (16 atoms, 4×4×4 k-mesh, spin-polarised): 3.2 min on 16 vCPUs (Intel Xeon).", "r²SCAN+rVV10 relaxation, 3 runs (spin-polarised): from 6.1 min (16 atoms, 98 k-points, 5 steps) to 23 min (16 atoms, 4×4×4 k-mesh, 6 steps) on 16 vCPUs (Intel Xeon), summing to 40 min.", "r²SCAN+rVV10 single point with band energies, 3 runs (16 atoms, spin-polarised): from 73 s (3×3×3 k-mesh, bands at 14 k-points) to 7.1 min (98 k-points, bands at 60 k-points) on 16 vCPUs (Intel Xeon), summing to 14 min.", "r²SCAN+rVV10+SOC single point with band energies, 2 runs (16 atoms, 3×3×3 k-mesh): 8.6 min (with a search for the band edges over many further k-points) and 9.2 min (bands at 14 k-points) on 16 vCPUs (AMD EPYC).", "Together these used 29 vCPU-hours."]}}